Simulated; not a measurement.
{"formula": "BaHf(PO4)2", "space_group": "P-3m1", "property": "infrared spectrum", "method": {"name": "r²SCAN, from the harmonic vibrations at Γ and the Born charges", "program": "dft", "known_error": "In our tests of r²SCAN on 200 measured infrared and Raman lines of 41 crystals, half of the frequencies were within 1.6% and nine in ten within 7%, soft ones worst, but no intensity was compared with a measurement."}, "notes": ["By symmetry, the optical modes are 4A1g + 5Eg, seen in Raman spectra alone; 5A2u + 6Eu, seen in infrared spectra alone; and A1u + A2g, seen in neither.", "Only a few kinds of bond are examined in naming a mode's motion, so it may also stretch others.", "The lines are at their harmonic, transverse frequencies, and a negative one is imaginary. Stability away from Γ wasn't calculated. Intensities are areas, averaged over directions and for a mole of the formula as it's written. A relative one has the largest as 100, and is null where symmetry forbids the line. Brackets give the direction of the field that is absorbed. Only the main shares of the kinetic energy are given.", "The values leave out spin–orbit coupling.", "The remaining notes are on the crystal's structure and ground state.", "The gap in r²SCAN is typically 20 to 30% too narrow, by our tests."], "caution": "Some of these results are doubtful; see the notes after them.", "values": {"infrared_active_lines": 11, "strongest_line_cm-1": null, "as_calculated_for_the_unstable_structure": {"strongest_line_cm-1": 979, "its_intensity_km_per_mol": 6736, "total_intensity_km_per_mol": 11631, "highest_polar_longitudinal_frequency_cm-1": 1212, "lines": [{"frequency_cm-1": -62, "symmetry": "A2g", "relative_intensity": null, "raman_active": false, "kinetic_energy": "O 100%", "motion": "turns PO₄ groups"}, {"frequency_cm-1": 53, "symmetry": "Eu (⊥ c)", "relative_intensity": 2, "raman_active": false, "kinetic_energy": "Ba 71%, Hf 17%"}, {"frequency_cm-1": 71, "symmetry": "Eg", "relative_intensity": null, "raman_active": true, "kinetic_energy": "O 94%", "motion": "turns PO₄ groups"}, {"frequency_cm-1": 104, "symmetry": "A1u", "relative_intensity": null, "raman_active": false, "kinetic_energy": "O 100%", "motion": "turns PO₄ groups"}, {"frequency_cm-1": 124, "symmetry": "A2u (∥ c)", "relative_intensity": 3, "raman_active": false, "kinetic_energy": "Ba 70%, O 18%"}, {"frequency_cm-1": 145, "symmetry": "Eu (⊥ c)", "relative_intensity": 0, "raman_active": false, "kinetic_energy": "O 97%", "motion": "turns PO₄ groups"}, {"frequency_cm-1": 219, "symmetry": "Eu (⊥ c)", "relative_intensity": 20, "raman_active": false, "kinetic_energy": "O 49%, Hf 44%"}, {"frequency_cm-1": 232, "symmetry": "Eg", "relative_intensity": null, "raman_active": true, "kinetic_energy": "O 82%, P 18%", "motion": "shifts PO₄ groups"}, {"frequency_cm-1": 269, "symmetry": "A1g", "relative_intensity": null, "raman_active": true, "kinetic_energy": "O 60%, P 40%", "motion": "shifts PO₄ groups"}, {"frequency_cm-1": 279, "symmetry": "A2u (∥ c)", "relative_intensity": 6, "raman_active": false, "kinetic_energy": "Hf 59%, O 28%"}, {"frequency_cm-1": 377, "symmetry": "Eu (⊥ c)", "relative_intensity": 0, "raman_active": false, "kinetic_energy": "O 99%", "motion": "bends PO₄ groups"}, {"frequency_cm-1": 415, "symmetry": "Eg", "relative_intensity": null, "raman_active": true, "kinetic_energy": "O 100%", "motion": "bends PO₄ groups"}, {"frequency_cm-1": 520, "symmetry": "A2u (∥ c)", "relative_intensity": 5, "raman_active": false, "kinetic_energy": "O 71%, P 29%", "motion": "bends PO₄ groups"}, {"frequency_cm-1": 561, "symmetry": "A1g", "relative_intensity": null, "raman_active": true, "kinetic_energy": "O 83%, P 17%", "motion": "bends PO₄ groups"}, {"frequency_cm-1": 596, "symmetry": "Eu (⊥ c)", "relative_intensity": 3, "raman_active": false, "kinetic_energy": "O 56%, P 41%", "motion": "bends PO₄ groups"}, {"frequency_cm-1": 597, "symmetry": "Eg", "relative_intensity": null, "raman_active": true, "kinetic_energy": "O 57%, P 43%", "motion": "bends PO₄ groups"}, {"frequency_cm-1": 979, "symmetry": "Eu (⊥ c)", "relative_intensity": 100, "raman_active": false, "kinetic_energy": "O 64%, P 36%", "motion": "stretches P–O antisymmetrically"}, {"frequency_cm-1": 1000, "symmetry": "Eg", "relative_intensity": null, "raman_active": true, "kinetic_energy": "O 67%, P 33%", "motion": "stretches P–O antisymmetrically"}, {"frequency_cm-1": 1044, "symmetry": "A2u (∥ c)", "relative_intensity": 7, "raman_active": false, "kinetic_energy": "O 99%", "motion": "stretches P–O symmetrically"}, {"frequency_cm-1": 1069, "symmetry": "A1g", "relative_intensity": null, "raman_active": true, "kinetic_energy": "O 97%", "motion": "stretches P–O symmetrically"}, {"frequency_cm-1": 1124, "symmetry": "A2u (∥ c)", "relative_intensity": 25, "raman_active": false, "kinetic_energy": "O 58%, P 42%", "motion": "stretches P–O antisymmetrically"}, {"frequency_cm-1": 1211, "symmetry": "A1g", "relative_intensity": null, "raman_active": true, "kinetic_energy": "O 60%, P 40%", "motion": "stretches P–O antisymmetrically"}]}}, "structure": {"cell": {"a": 5.263, "c": 7.517}, "sites": [["Ba", "1a", 0, 0, 0], ["Hf", "1b", 0, 0, 0.5], ["P", "2d", "1/3", "2/3", 0.256], ["O", "2d", "1/3", "2/3", 0.0559], ["O", "6i", 0.1752, 0.8248, 0.3292]], "relaxed_in": "r²SCAN", "starting_structure": "a calculated one from the Materials Cloud three-dimensional crystals database, as copied in the data set Massive Atomic Diversity"}, "ground_state": {"method": "r²SCAN", "program": "dft", "energy_above_hull_meV_per_atom": 8, "magnetic_order": "none"}, "notes_on_the_results": {"notes": ["No line or strength counts as a value, since the structure is unstable.", "The Born charges, as means over directions and each element's atoms, are 2.69 for Ba, 5.46 for Hf, 4.01 for P and −2.02 for O. A line's dipole needn't follow from the mean Born charges, since their principal values run from −3.96 to −1.06 for O.", "An imaginary frequency means that in r²SCAN the crystal would distort along that vibration. Moving the atoms along the vibration at 62i cm⁻¹ would lower the space group to P-3.", "The remaining notes are on the crystal's structure and ground state.", "The crystal lies 8 meV per atom above another structure of this formula, one from the Materials Project in space group C2/m."]}, "run_times": {"this_property": ["r²SCAN DFPT Γ-point phonons, permittivity and Born charges with their ground state (12 atoms, 75 k-points, further k-points of its own for the field's response): 17 s on 16 vCPUs (AMD EPYC)."]}}